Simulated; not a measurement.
{"formula": "Sc4MgRu3", "space_group": "P4/mmm", "property": "relaxed structure and formation energy", "method": {"name": "r²SCAN", "program": "dft", "known_error": "On alloys and other crystals with few anions or none in our tests, it missed measured formation enthalpies by 0.05 eV per atom and volumes by 1.5% on average. Its competing phases and elements may have used any of our builds. Put on one zero, their energies agreed within 0.13 meV per atom in nine of ten, but about one magnetic run in fifty ended in another state."}, "notes": ["A learned potential took the relaxation's first steps, and DFT finished it. No distortion of lower symmetry was looked for, except any that an order of spins or orbitals brings, so the crystal may be unstable against one.", "The hull is built from a list of measured and predicted phases of these elements, in the same method. Most of those were relaxed by a learned potential and then loosely by DFT, which in a few left the potential's cell as it was.", "In our tests the cohesive energies of 22 transition metals missed by 0.4 eV per atom on average, and a compound carries its elements' errors in proportion.", "The states at the Fermi level are averaged over about 0.1 eV.", "A label such as Ru1 counts that element's sites, in the structure's order.", "The formation energy is relative to hcp Sc (ferromagnetic in r²SCAN, unlike the real metal; the moments lower that metal by about 40 meV per Sc atom), hcp Mg and hcp Ru."], "caution": "Some of these results are doubtful; see the notes after them.", "structure": {"cell": {"a": 4.581, "c": 6.672}, "sites": [["Sc", "4i", 0, 0.5, 0.2701], ["Mg", "1a", 0, 0, 0], ["Ru", "1b", 0, 0, 0.5], ["Ru", "1c", 0.5, 0.5, 0], ["Ru", "1d", 0.5, 0.5, 0.5]], "relaxed_in": "r²SCAN", "before_relaxation": {"source": "a calculated one from the Alexandria database", "space_group": "P4/mmm", "cell": {"a": 4.594, "c": 6.701}, "sites": [["Sc", "4i", 0, 0.5, 0.2693], ["Mg", "1a", 0, 0, 0], ["Ru", "1b", 0, 0, 0.5], ["Ru", "1c", 0.5, 0.5, 0], ["Ru", "1d", 0.5, 0.5, 0.5]]}}, "values": {"formation_energy_eV_per_atom": -0.475, "energy_above_hull_meV_per_atom": 37, "cohesive_energy_eV_per_atom": 5.06, "band_gap_eV": 0.0, "states_at_fermi_level_per_eV_per_atom": 0.5, "unenhanced_sommerfeld_coefficient_mJ_per_K2_per_mol_of_atoms": 1.17, "density_g_per_cm3": 6.02, "volume_Å3_per_atom": 17.51, "magnetic_order": "none", "dimensions_of_bonding": 3, "is_polar": false, "nearest_neighbours_Å": {"Sc–Ru": 2.76, "Sc–Mg": 2.91}, "neighbours": {"Sc": "6 Ru (4 at 2.76 and 2 at 2.91 Å), 2 Mg at 2.91 Å and 6 Sc (1 at 3.07, 4 at 3.24 and 1 at 3.60 Å)", "Mg": "8 Sc at 2.91 Å and 6 Ru (4 at 3.24 and 2 at 3.34 Å)", "Ru1": "8 Sc at 2.76 Å, 4 Ru at 3.24 Å and 2 Mg at 3.34 Å", "Ru2": "8 Sc at 2.91 Å, 4 Mg at 3.24 Å and 2 Ru at 3.34 Å", "Ru3": "8 Sc at 2.76 Å and 6 Ru (4 at 3.24 and 2 at 3.34 Å)"}, "lowest_mixture_of_other_formulas": [{"formula": "Sc5MgRu4", "space_group": "P4/mmm", "share_of_atoms": 0.625, "formation_energy_eV_per_atom": -0.521, "structure_is_from": "OQMD"}, {"formula": "Sc3MgRu2", "space_group": "P4/mmm", "share_of_atoms": 0.375, "formation_energy_eV_per_atom": -0.491, "structure_is_from": "the Materials Project"}], "energy_above_that_mixture_meV_per_atom": 34}, "notes_on_the_results": {"notes": ["The crystal lies 37 meV per atom above another structure of this formula, one built by analogy with a form of Sc₄MgCd₃, in space group P4/mmm too but with its atoms arranged differently. That structure has a formation energy of −0.512 eV per atom and 18.2 Å³ per atom, and is listed with 8 atoms in its primitive cell. On its own mesh of k-points, that structure's gap is zero in r²SCAN.", "No lower state came from starting with parallel spins."]}, "run_times": {"relaxation_and_ground_state": ["The learned potential PET-MAD, first guess at the structure, which DFT may not use (8 atoms): 11 s on 4 vCPUs (AMD EPYC).", "r²SCAN single point, 5 runs (8 atoms): from 6 s (216 k-points, light settings) to 14 s (64 k-points, spin-polarised) on 4 vCPUs, summing to 54 s.", "r²SCAN relaxation (8 atoms, 256 k-points, 5 steps): 15 s on 4 vCPUs (Intel Xeon).", "r²SCAN single point with band energies (8 atoms, 288 k-points, bands at 157 k-points): 25 s on 4 vCPUs (Intel Xeon).", "Together these used 7.0 vCPU-minutes."]}}